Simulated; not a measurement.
{"formula": "C14H16O2", "space_group": "P2_1", "property": "relaxed structure and formation energy", "method": {"name": "r²SCAN+rVV10", "program": "dft", "known_error": "On molecular and organic crystals with hydrogen in our tests, none with a Hubbard U, it put 14 formation energies 0.1 eV per atom below their measured enthalpies, and made volumes 5% too small, on average. Its competing phases and elements may have used any of our builds. Put on one zero, their energies agreed within 0.13 meV per atom in nine of ten, but about one magnetic run in fifty ended in another state."}, "notes": ["The hull is built from a list of measured and predicted phases of these elements, in the same method. Most of those were relaxed by a learned potential and then loosely by DFT, which in a few left the potential's cell as it was.", "The formation energy leaves out zero-point energy, which matters with so much hydrogen.", "The cohesive energy is relative to free atoms, and not to free molecules.", "An organic compound can lie far above the hull and still keep, since its bonds change only over high barriers.", "The groups are judged by their atoms' distances, and leave out bonds to metals.", "A label such as C1 counts that element's sites, in the structure's order.", "The formation energy is relative to graphite, H₂ molecules and O₂ molecules.", "Our list of phases has no other structure of this formula, so none was compared.", "In a crystal of molecules, the gap in r²SCAN+rVV10 was typically 35 to 45% narrower than by G₀W₀ in our tests."], "structure": {"cell": {"a": 7.088, "b": 6.488, "c": 11.249, "beta": 90.73}, "sites": [["C", "2a", 0.0578, 0, 0.1824], ["C", "2a", 0.1457, 0.5166, 0.8608], ["C", "2a", 0.1533, 0.5194, 0.9962], ["C", "2a", 0.1669, 0.3133, 0.4856], ["C", "2a", 0.1953, 0.4405, 0.3879], ["C", "2a", 0.2142, 0.231, 0.7037], ["C", "2a", 0.2335, 0.3711, 0.5979], ["C", "2a", 0.2481, 0.7098, 0.8107], ["C", "2a", 0.2775, 0.3364, 0.8184], ["C", "2a", 0.2886, 0.6282, 0.4016], ["C", "2a", 0.3279, 0.5591, 0.6112], ["C", "2a", 0.344, 0.5386, 0.0564], ["C", "2a", 0.3532, 0.6877, 0.5137], ["C", "2a", 0.4022, 0.6168, 0.7329], ["H", "2a", 0.0668, 0.0118, 0.2791], ["H", "2a", 0.0706, 0.1725, 0.7109], ["H", "2a", 0.0939, 0.167, 0.4751], ["H", "2a", 0.12, 0.8541, 0.1556], ["H", "2a", 0.1415, 0.1235, 0.1437], ["H", "2a", 0.1444, 0.3938, 0.3006], ["H", "2a", 0.1496, 0.8067, 0.7611], ["H", "2a", 0.2994, 0.2215, 0.8882], ["H", "2a", 0.3051, 0.0962, 0.6908], ["H", "2a", 0.3101, 0.8042, 0.8813], ["H", "2a", 0.3135, 0.727, 0.3256], ["H", "2a", 0.3476, 0.4407, 0.1352], ["H", "2a", 0.3612, 0.6974, 0.0874], ["H", "2a", 0.4267, 0.8333, 0.525], ["H", "2a", 0.4605, 0.503, -0.0025], ["H", "2a", 0.4723, 0.2134, 0.2744], ["O", "2a", 0.0113, 0.5069, 0.0557], ["O", "2a", 0.4555, 0.434, 0.7968]], "relaxed_in": "r²SCAN+rVV10", "before_relaxation": {"source": "a measured one from the Crystallography Open Database", "space_group": "P2_1", "cell": {"a": 7.298, "b": 6.705, "c": 11.442, "beta": 90.39}, "sites": [["C", "2a", 0.0526, 0, 0.1839], ["C", "2a", 0.1457, 0.512, 0.8592], ["C", "2a", 0.1521, 0.5174, 0.9936], ["C", "2a", 0.1699, 0.3251, 0.4881], ["C", "2a", 0.1995, 0.4483, 0.3938], ["C", "2a", 0.2127, 0.2371, 0.7031], ["C", "2a", 0.2357, 0.3761, 0.5989], ["C", "2a", 0.2459, 0.6987, 0.8101], ["C", "2a", 0.2711, 0.3379, 0.8166], ["C", "2a", 0.2921, 0.6261, 0.408], ["C", "2a", 0.3288, 0.5553, 0.6141], ["C", "2a", 0.3351, 0.5209, 0.0544], ["C", "2a", 0.3555, 0.6807, 0.5185], ["C", "2a", 0.3979, 0.6084, 0.7341], ["H", "2a", 0.0555, 0.0105, 0.2676], ["H", "2a", 0.0854, 0.1969, 0.7085], ["H", "2a", 0.1054, 0.2067, 0.4778], ["H", "2a", 0.1048, 0.8748, 0.1608], ["H", "2a", 0.122, 0.1072, 0.1506], ["H", "2a", 0.1567, 0.4114, 0.3202], ["H", "2a", 0.1634, 0.7803, 0.7636], ["H", "2a", 0.2826, 0.2375, 0.8785], ["H", "2a", 0.2859, 0.1182, 0.6914], ["H", "2a", 0.2972, 0.7792, 0.8727], ["H", "2a", 0.3121, 0.709, 0.3442], ["H", "2a", 0.3348, 0.4271, 0.1178], ["H", "2a", 0.3582, 0.6523, 0.0843], ["H", "2a", 0.416, 0.8016, 0.5287], ["H", "2a", 0.4292, 0.4855, 0], ["H", "2a", 0.4975, 0.1996, 0.2708], ["O", "2a", 0.0132, 0.5151, 0.0502], ["O", "2a", 0.4477, 0.4302, 0.7967]]}}, "values": {"formation_energy_eV_per_atom": -0.17, "energy_above_hull_meV_per_atom": 150, "cohesive_energy_eV_per_atom": 4.89, "band_gap_eV": 4.09, "gap_is_direct": true, "least_direct_gap_eV": 4.09, "density_g_per_cm3": 1.39, "volume_Å3_per_atom": 8.08, "magnetic_order": "none", "covalent_groups_of_non_metals_per_formula_unit": {"C14H16O2": 1}, "dimensions_of_bonding": 0, "is_polar": true, "nearest_neighbours_Å": {"C–H": 1.08, "C–O": 1.22, "C–C": 1.39}, "neighbours": {"C1 and C12": "3 H at 1.09 Å and 1 C at 1.51 to 1.52 Å", "C2": "4 C (2 at 1.52, 1 at 1.56 and 1 at 1.57 Å)", "C3": "1 O at 1.22 Å and 2 C at 1.51 and 1.52 Å", "C4, C5, C10 and C13": "1 H at 1.08 to 1.09 Å and 2 C at 1.39 Å (C–C–C 120°)", "C6 and C8": "2 H at 1.09 to 1.10 Å (106 to 107° apart) and 2 C at 1.50 to 1.56 Å (C–C–C 103 to 112°)", "C7 and C11": "3 C at 1.39 to 1.51 Å", "C9 and C14": "1 H at 1.09 Å, 1 O at 1.44 Å and 2 C at 1.51 to 1.57 Å", "H1, H2, H3, H4, H5, H6, H7, H8, H9, H10, H11, H12, H13, H14, H15 and H16": "1 C at 1.08 to 1.10 Å", "O1": "1 C at 1.22 Å", "O2": "2 C at 1.44 Å (103° apart)"}, "lowest_mixture_of_other_formulas": [{"formula": "CH4", "space_group": "I-43m", "share_of_atoms": 0.469, "formation_energy_eV_per_atom": -0.258, "structure_is_from": "the Materials Project"}, {"formula": "C", "share_of_atoms": 0.344}, {"formula": "H2O", "space_group": "R-3", "share_of_atoms": 0.188, "formation_energy_eV_per_atom": -1.067, "structure_is_from": "the Materials Project"}], "energy_above_that_mixture_meV_per_atom": 150}, "measured": ["Measured at 295 K: a = 7.298 Å, b = 6.705 Å, c = 11.442 Å and β = 90.39° (Nature Communications, 2015; COD 1548226). The relaxed volume is 7.6% smaller. In the measured cell, the relaxed fractional coordinates put every atom but H within 0.13 Å of its measured place, and every H within 0.30 Å. A measured place of H is often rough, above all where it was found with X-rays, which hardly see H and put it too near the atom that it is bonded to."], "notes_on_the_results": {"notes": ["DFT reaches this structure both by itself and after a learned potential has taken the relaxation's first steps. No distortion of lower symmetry was looked for, except any that an order of spins or orbitals brings, so the crystal may be unstable against one.", "Its volume ends 8% smaller than in the measured structure from which it began. The calculation leaves out thermal and zero-point expansion.", "The strongest bonds, judged by their lengths, form separate C₁₄H₁₆O₂ groups, and the shortest contact between those is H–H at 2.14 Å. Between atoms other than H it is C–O at 3.07 Å.", "No moments survive from a start with parallel spins.", "The band gap is direct, at the zone-boundary point k = (0.5, 0, −0.5). Here k is in the reciprocal axes of the conventional cell."]}, "run_times": {"relaxation_and_ground_state": ["The learned potential PET-MAD, first guess at the structure, which DFT may not use (64 atoms): 35 s on 4 vCPUs (AMD EPYC).", "r²SCAN+rVV10 single point, 2 runs (64 atoms, 18 k-points, spin-polarised): 17 to 18 s each on 16 vCPUs (Intel Xeon).", "r²SCAN+rVV10 relaxation, 3 runs (64 atoms): from 28 s (12 k-points, 10 steps) to 61 s (18 k-points, 14 steps) on 16 vCPUs (Intel Xeon), summing to 2.0 min.", "r²SCAN+rVV10 single point with band energies, 3 runs (64 atoms, 18 k-points): from 12 s (bands at 10 k-points) to 43 s (bands at 26 k-points) on 16 vCPUs (Intel Xeon), summing to 98 s.", "Together these used 70 vCPU-minutes."]}}